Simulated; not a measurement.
{"formula": "Zn2MnSbO6", "space_group": "P2_1/m", "property": "Bader charges", "method": {"name": "r²SCAN+U (U = 1.7 eV on Mn), with Bader's analysis of the density", "program": "our DFT code", "known_error": "In our tests on over 100 crystals, our DFT code's and VASP's mean charges of an element differed by 0.01 e in the median, and by about 0.3 e at most, in perchlorates, where our DFT code's match a calculation with all the electrons."}, "notes": ["Sites are numbered by element in the order of the structure's list, and are given only where an element's atoms differ by 0.05 e or more.", "A Bader charge is not an oxidation state: in a salt it's usually smaller, and in an alloy it also counts how the atoms share the space.", "Our own script averages the atoms' charges, and gives any maximum of the density on a bond between two like atoms of a non-metal or metalloid to those atoms.", "The values leave out spin–orbit coupling.", "The remaining notes are on the crystal's structure and ground state.", "In our tests on oxides, the gap in r²SCAN with a U missed measured ones by 0.5 eV on average, and was about as often too wide as too narrow.", "r²SCAN+U can choose the wrong magnetic order, or give one to a crystal that really has none."], "structure": {"cell": {"a": 5.25, "b": 7.557, "c": 5.279, "beta": 93.97}, "sites": [["Zn", "2e", 0.0156, 0.25, 0.5403], ["Zn", "2e", 0.5545, 0.25, 0.0217], ["Mn", "2a", 0, 0, 0], ["Sb", "2d", 0.5, 0, 0.5], ["O", "2e", 0.4123, 0.25, 0.6286], ["O", "2e", 0.9196, 0.25, 0.8988], ["O", "4f", 0.1931, 0.5714, 0.6547], ["O", "4f", 0.3219, 0.0634, 0.169]], "relaxed_in": "r²SCAN+U (U = 1.7 eV on Mn)", "starting_structure": "a calculated one from the Alexandria database"}, "values": {"mean_charges_e": {"Zn": 1.36, "Mn": 1.87, "Sb": 3.04, "O": -1.27}, "charges_of_unlike_sites_e": {"O1": -1.3, "O2": -1.23, "O3": -1.29, "O4": -1.26}, "mean_basin_volumes_Å3": {"Zn": 9.3, "Mn": 7.9, "Sb": 8.9, "O": 11.5}}, "ground_state": {"method": "r²SCAN+U", "program": "our DFT code", "energy_above_hull_meV_per_atom": 85, "magnetic_order": "antiferromagnetic"}, "run_times": {"this_property": ["Our DFT code, r²SCAN+U single point with Bader charges (40 atoms, 96 k-points, spin-polarised): 58 s on 16 vCPUs (AMD EPYC)."]}}